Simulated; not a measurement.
{"subject": "Segregation of Cu in place of Si to the Σ3 (111)[1-10] symmetric tilt boundary of NiSi2 (fluorite)", "series": ["Guests in place of Si at the Σ3 (111)[1-10] symmetric tilt boundary of NiSi2 (fluorite), in which the guest changes", "Cu in place of Si at the grain boundaries of NiSi2 (fluorite), in which the boundary changes"], "method": "Plane-wave PAW r²SCAN, at a cutoff of 480 eV, with no spin–orbit coupling, zero-point energy or entropy. The periodic cell has 210 sites and one guest for every 0.88 nm² of the boundary, 10.1 Å from its images. Its size is fixed, and its second boundary, whose atoms are held, is 16.4 Å away. The learned potential PET-MAD proposed forms at the boundary from 20 starts. r²SCAN relaxed 2 of those forms, mostly the likeliest to be lowest. The perfect crystal, in a cell of 96 sites, was searched likewise. Throughout, the perfect crystal included, the guest replaces one Si atom. It may prefer another sort of site, which isn't compared here. A guest beside a vacancy wasn't tried, and a large one may lie lower there. Relaxations ran to 0.015 eV/Å, looser than the program's default, on 4 k-points with a Gaussian smearing of 0.25 eV. Each energy is a single point on 21 k-points, at a smearing of 0.15 eV, with a search for lower electronic states, extrapolated to no smearing. In those the program solves a few k-points and interpolates to the rest, which isn't its default, and the search's trials take a coarser mesh. The other cells' meshes are about as dense. The other methods are such single points on r²SCAN's lowest structures, scaled to their own volume of NiSi2: PBEsol (360 eV, lengths × 1.0007) and RPBE (360 eV, lengths × 1.0174). Neighbours are an element's atoms up to 1.25 times as far as its nearest. A segregation energy is a form's energy less that of the guest's lowest form in the perfect crystal, so a negative one means that the boundary binds it. Whether the guest would dissolve or precipitate isn't tested.", "known_errors": "In our tests on 6 cases in conducting compounds, twice the area moved the lowest segregation energy by 0.03 eV on average (3% of the mean size, and at most 0.05 eV), and the change in the work of separation by 0.02 eV on average (2% of the mean size, and at most 0.03 eV). Harder searches on other potentials found a form over 0.05 eV lower, in the bulk or at the boundary, in 1 of 20 random cases, and on the faces in 1 of 20. The wider cells were of NiAl, RuAl and TiN, the searches were in those, ZrN and TaN, and neither had a silicide or an antisite. ", "lab_check": "Too few measurements could be compared to pass or fail our segregation energies in conducting compounds. Against the only one, a loosely measured free energy in NiAl, r²SCAN bound the guest too strongly, by 438% of the measured size.", "clean_boundary": {"method": "r²SCAN", "crystal": "fluorite", "sigma": 3, "disorientation_deg": 60.0, "energy_J_m2": 0.639, "excess_volume_A": 0.82, "work_of_separation_J_m2": 1.59, "roomiest_hole_radius_A": 2.51, "roomiest_hole_radius_in_the_bulk_A": 2.33, "repeat_in_coincidence_cells": 1, "found_by": "A search of 7,980 trials on interatomic potentials, ranked by the learned PET-MAD, varied the grains' slide, the boundary's number of atoms and its repeat, at the crystal's composition. r²SCAN relaxed the lowest candidates, and this is the lowest of those that ended soundly, or the simplest that ties with it."}, "in_the_perfect_crystal": [{"form": "in place of Si", "r²SCAN": {"site_without_the_guest": {"neighbours": "4 Ni at a mean 2.33 Å and 6 Si at a mean 2.69 Å", "Voronoi_volume_A3": 14.0}, "guest_to_neighbours_A": {"Ni": [2.46, 2.46, 2.46, 2.46], "Si": [2.6, 2.6, 2.6, 2.6, 2.6, 2.61]}, "guest_Voronoi_volume_A3": 13.9, "largest_move_of_the_host_A": 0.13, "guest_Bader_charge_e": 0.08}}], "at_the_boundary": [{"form": "in place of Si, 2.7 Å from the plane (the tightest site)", "such_places_per_nm2": 15.92, "r²SCAN": {"site_without_the_guest": {"neighbours": "4 Ni at a mean 2.32 Å and 6 Si at a mean 2.70 Å", "Voronoi_volume_A3": 13.9}, "guest_to_neighbours_A": {"Ni": [2.4, 2.4, 2.4, 2.55], "Si": [2.52, 2.52, 2.52, 2.69, 2.71, 2.71]}, "guest_Voronoi_volume_A3": 13.8, "largest_move_of_the_host_A": 0.15, "guest_Bader_charge_e": 0.08, "segregation_energy_eV": 1.57}}, {"form": "in place of Si, 1.2 Å from the plane (the roomiest site)", "such_places_per_nm2": 15.92, "r²SCAN": {"site_without_the_guest": {"neighbours": "3 Ni at a mean 2.37 Å and 4 Si at a mean 2.58 Å", "Voronoi_volume_A3": 17.7}, "guest_to_neighbours_A": {"Si": [2.31, 2.6, 2.61, 2.61], "Ni": [2.44, 2.44, 2.44]}, "guest_Voronoi_volume_A3": 17.7, "largest_move_of_the_host_A": 0.08, "guest_Bader_charge_e": 0.02, "segregation_energy_eV": 1.98}}], "lowest_form": {"segregation_energy_eV": {"r²SCAN": 1.57, "PBEsol": 1.3, "RPBE": 1.08}, "agreement": "The methods agree on the sign. In r²SCAN, PBEsol and RPBE the guest prefers the bulk. They span 0.49 eV, or 31% of the largest."}, "cohesion": {"method": "The cell is parted at the weakest cut that was found for the clean boundary (others may be as weak) by 13 Å of vacuum, with a dipole correction, and relaxed. The change in the work of separation is the guest's energy on the faces less that in its lowest form at the boundary (Rice and Wang's measure), so a positive one strengthens it and a negative one embrittles it. This is ideal brittle parting, with no plasticity, and it matters only as far as the guest gathers there. r²SCAN relaxed 3 of the potential's forms on the faces.", "lab_check": "Too few measurements could be compared to pass or fail our changes to cohesion in conducting compounds. r²SCAN had the right sign for 0 of 2 guests that mechanical tests find to strengthen NiAl's boundaries, or for 2 of 2 with the guest left where the cut finds it. No other compound was checked.", "with_the_guest_in_its_lowest_form_on_or_just_under_either_face": {"form": "in place of Si, 3.0 Å beneath the outermost plane of a face that ends in Si", "r²SCAN": {"site_without_the_guest": {"neighbours": "4 Ni at a mean 2.32 Å and 6 Si at a mean 2.71 Å", "Voronoi_volume_A3": 14.0}, "guest_to_neighbours_A": {"Ni": [2.46, 2.46, 2.46, 2.49], "Si": [2.57, 2.57, 2.57, 2.64, 2.65, 2.65]}, "guest_Voronoi_volume_A3": 14.0, "largest_move_of_the_host_A": 0.18, "guest_Bader_charge_e": 0.09, "change_in_work_function_eV": 0.06, "segregation_energy_eV": 0.16}, "change_in_work_of_separation_eV_per_guest": {"r²SCAN": -1.4, "PBEsol": -1.19, "RPBE": -1.03}, "at_this_coverage": {"r²SCAN": {"J_m2": -0.26, "percent_of_the_clean_work": -16.0}}, "agreement": "The methods agree on the sign. In r²SCAN, PBEsol and RPBE it lowers the work of separation of the boundary. They span 0.37 eV, or 26% of the largest."}, "with_the_guest_left_where_that_cut_finds_it": "That cut misses the guest, which stays 1.5 Å under a face."}, "structure": {"about": "The lowest form at the boundary, relaxed in r²SCAN, in Å, from the guest outwards. The boundary is normal to z.", "cell": [[9.521, -3.298, 0.0], [7.617, 6.597, 0.0], [0.0, 0.0, 32.734]], "atoms": "Cu 0.00 0.00 0.00; Ni 0.00 2.32 0.60; Ni 2.01 -1.16 0.59; Ni -2.01 -1.16 0.60; Si 0.00 -2.12 1.35; Si -1.84 1.07 1.35; Si 1.84 1.06 1.35; Ni 0.01 0.01 -2.55; Si -1.86 -1.07 -1.63; Si 0.01 2.16 -1.64; Si 1.87 -1.07 -1.64; Si -3.82 0.00 -0.03; Si 1.92 3.31 -0.03; Si 1.91 -3.31 -0.03; Si -1.90 3.33 -0.02; Si -1.93 -3.31 -0.02; Si 3.84 -0.02 -0.02; Si 0.00 -2.19 -3.21; Si -1.90 1.11 -3.21; Si 1.91 1.10 -3.21; Si -1.90 1.10 3.76; Si 1.91 1.10 3.76; Si 0.00 -2.21 3.76; Ni 3.79 2.17 0.54; Ni -3.77 2.20 0.54; Ni -0.02 -4.37 0.55; Ni -1.90 -3.29 -2.47; Ni -3.80 0.01 -2.48; Ni -1.89 3.30 -2.47; Ni 1.90 -3.29 -2.48; Ni 3.81 0.00 -2.47; Ni 1.91 3.30 -2.48; Si 3.87 -2.23 1.41; Si 0.00 4.46 1.41; Si -3.86 -2.23 1.41; Si 0.01 -4.39 -1.69; Si -3.80 2.20 -1.69; Si 3.82 2.20 -1.69; Si 0.01 0.00 -4.81; Ni 0.00 2.19 4.66; Ni -1.90 -1.11 4.66; Ni 1.91 -1.11 4.66; Si 0.00 -0.01 5.23; Si -3.79 -2.19 -3.19; Si 3.80 -2.19 -3.19; Si 0.01 4.39 -3.19; Si 0.00 4.40 3.80; Si -3.81 -2.21 3.80; Si 3.82 -2.21 3.80; Ni -5.71 -1.10 0.53; Si 5.71 1.10 1.41; Ni -1.90 1.11 -5.57; Ni 0.01 -2.20 -5.57; Ni 1.92 1.11 -5.57; Si -5.71 -1.09 -1.69; Si -1.89 -3.29 -4.78; Si -3.80 0.01 -4.78; Si -1.89 3.30 -4.78; Si 1.91 -3.29 -4.78; Si 3.81 0.00 -4.78; Si 1.91 3.30 -4.78; Ni -3.80 2.19 4.67; Ni 3.81 2.19 4.67; Ni 0.00 -4.40 4.67; Si -1.90 3.29 5.24; Si 1.91 3.28 5.25; Si -3.80 -0.01 5.25; Si 3.81 -0.01 5.24; Si -1.90 -3.30 5.24; Si 1.90 -3.30 5.25; Si 5.72 1.10 -3.19; Si -1.90 -1.09 -6.33; Si 1.91 -1.10 -6.33; Si 0.01 2.21 -6.33; Si 5.72 1.09 3.80; Ni -3.80 -2.19 -5.55; Ni 0.01 4.40 -5.55; Ni 3.82 -2.19 -5.55; Si -1.90 -1.10 6.89; Si 0.01 2.20 6.89; Si 1.91 -1.10 6.89; Ni -5.71 -1.11 4.68; Ni 0.01 0.00 7.69; Si 0.01 -4.40 -6.33; Si -3.81 2.21 -6.32; Si 3.82 2.21 -6.33; Ni 5.72 1.10 -5.54; Si -3.80 2.20 6.90; Si 0.01 -4.40 6.90; Si 3.81 2.20 6.90; Si 0.01 -2.19 -7.91; Si -1.90 1.11 -7.91; Si 1.92 1.11 -7.92; Si -5.71 -1.10 -6.32; Ni -1.90 -3.30 7.70; Ni -1.90 3.30 7.70; Ni -3.80 0.00 7.70; Ni 3.82 0.00 7.70; Ni 1.91 3.30 7.70; Ni 1.91 -3.30 7.70; Si -1.89 1.10 8.42; Si 0.01 -2.20 8.42; Si 1.91 1.10 8.42; Ni -1.90 -1.09 -8.63; Ni 1.91 -1.09 -8.64; Ni 0.01 2.21 -8.64; Si -5.70 -1.10 6.91; Si -3.80 -2.19 -7.90; Si 3.82 -2.19 -7.90; Si 0.01 4.40 -7.90; Si 0.01 0.01 -9.44; Si -3.80 -2.20 8.42; Si 0.01 4.40 8.43; Si 3.82 -2.20 8.43; Ni 0.01 -4.39 -8.63; Ni -3.80 2.21 -8.63; Ni 3.82 2.21 -8.64; Si 5.72 1.11 -7.90; Si 0.01 0.00 10.00; Si -3.80 0.01 -9.44; Si -1.89 -3.29 -9.44; Si 1.91 -3.29 -9.44; Si -1.90 3.30 -9.44; Si 1.91 3.31 -9.44; Si 3.82 0.01 -9.44; Si 5.72 1.10 8.42; Ni -5.70 -1.09 -8.63; Si -1.90 -3.30 10.01; Si -3.80 0.00 10.01; Si -1.90 3.30 10.01; Si 1.91 -3.30 10.01; Si 3.82 0.00 10.01; Si 1.91 3.30 10.01; Ni -1.90 1.10 10.78; Ni 0.01 -2.20 10.78; Ni 1.91 1.10 10.78; Si -1.90 -1.09 -11.09; Si 1.91 -1.09 -11.09; Si 0.01 2.21 -11.09; Ni -3.80 -2.20 10.78; Ni 0.01 4.40 10.78; Ni 3.82 -2.20 10.78; Ni 0.01 0.01 -11.67; Si -1.90 -1.10 11.55; Si 0.01 2.20 11.55; Si 1.91 -1.10 11.55; Si 0.01 -4.39 -11.09; Si -3.80 2.21 -11.09; Si 3.82 2.21 -11.09; Ni 5.72 1.10 10.78; Ni -3.80 0.01 -11.67; Ni 1.91 -3.29 -11.67; Ni -1.89 -3.29 -11.67; Ni -1.90 3.31 -11.67; Ni 1.91 3.31 -11.67; Ni 3.82 0.01 -11.67; Si -3.80 2.20 11.55; Si 0.00 -4.40 11.55; Si 3.81 2.20 11.55; Si -5.70 -1.09 -11.09; Si 0.01 -2.19 -12.55; Si -1.90 1.11 -12.55; Si 1.91 1.11 -12.55; Si -5.71 -1.10 11.55; Si -3.80 -2.19 -12.55; Si 3.82 -2.19 -12.55; Si 0.01 4.41 -12.55; Si 0.00 -2.19 13.13; Si -1.90 1.10 13.13; Si 1.91 1.10 13.13; Si 5.72 1.11 -12.55; Si -3.80 -2.19 13.13; Si 3.81 -2.19 13.13; Si 0.00 4.40 13.13; Ni -1.90 -1.09 13.86; Ni 1.91 -1.10 13.86; Ni 0.01 2.20 13.86; Si 5.72 1.10 13.13; Ni 0.00 -4.39 13.85; Ni -3.80 2.20 13.85; Ni 3.81 2.20 13.85; Si 0.00 0.00 14.66; Ni -5.71 -1.09 13.86; Si 0.01 -2.19 -14.96; Si -1.90 1.11 -14.96; Si 1.91 1.11 -14.96; Si -1.90 -3.29 14.66; Si -3.80 0.00 14.66; Si 1.91 -3.29 14.66; Si -1.90 3.30 14.66; Si 3.81 0.00 14.66; Si 1.91 3.30 14.66; Si -3.80 -2.19 -14.96; Si 3.82 -2.19 -14.96; Si 0.01 4.41 -14.96; Ni 0.01 0.01 -15.84; Si 5.72 1.11 -14.96; Ni -1.90 -3.29 -15.84; Ni -3.80 0.01 -15.84; Ni 1.91 -3.29 -15.84; Ni -1.90 3.31 -15.84; Ni 3.82 0.01 -15.84; Ni 1.91 3.31 -15.84; Si -1.90 -1.09 16.31; Si 1.91 -1.09 16.31; Si 0.01 2.21 16.31; Si 0.01 -4.39 16.31; Si -3.80 2.21 16.31; Si 3.82 2.21 16.31; Si -5.70 -1.09 16.31"}, "run_times": ["relaxations with the learned potential PET-MAD, which propose the guest's sites, 3 runs (96 to 210 atoms): 94 to 221 s each on 16 vCPUs (AMD EPYC).", "r²SCAN relaxation, 2 runs (96 atoms): 52 to 55 s each on 8 vCPUs (AMD EPYC).", "r²SCAN single point, with a search for lower electronic states, in the DFT code, 2 runs (96 atoms): 406 to 416 s each on 8 vCPUs (AMD EPYC).", "PBEsol stresses of the perfect crystal, for its lattice, in the DFT code (3 atoms): 6 s on 16 vCPUs (AMD EPYC).", "PBEsol single point, with a search for lower electronic states, in the DFT code, 2 runs (96 atoms): 127 to 155 s each on 8 vCPUs (AMD EPYC).", "RPBE stresses of the perfect crystal, for its lattice, in the DFT code (3 atoms): 6 s on 16 vCPUs (AMD EPYC).", "RPBE single point, with a search for lower electronic states, in the DFT code, 2 runs (96 atoms): 200 to 210 s each on 8 vCPUs (AMD EPYC, Intel Xeon).", "r²SCAN relaxation, 2 runs (210 atoms): 12 to 20 s each on one H200.", "r²SCAN relaxation, 7 runs (210 atoms): 151 to 411 s each on 16 vCPUs (AMD EPYC, Intel Xeon).", "r²SCAN single point, with a search for lower electronic states, in the DFT code, in which at least one calculation stopped for want of memory (210 atoms): 977 s on 16 vCPUs (AMD EPYC).", "r²SCAN single point, with a search for lower electronic states, in the DFT code, 2 runs (210 atoms): 56 to 86 s each on one H200.", "r²SCAN single point, with a search for lower electronic states, in the DFT code, 2 runs (210 atoms): 1,298 to 1,319 s each on 16 vCPUs (Intel Xeon).", "PBEsol single point, with a search for lower electronic states, in the DFT code (210 atoms): 1,248 s on 16 vCPUs (Intel Xeon).", "PBEsol single point, with a search for lower electronic states, in the DFT code (210 atoms): 24 s on one H200.", "RPBE single point, with a search for lower electronic states, in the DFT code (210 atoms): 553 s on 16 vCPUs (Intel Xeon).", "RPBE single point, with a search for lower electronic states, in the DFT code, 2 runs (210 atoms): 28 to 42 s each on one H200.", "r²SCAN single point, with a search for lower electronic states, in the DFT code, 2 runs (210 atoms): 93 to 110 s each on one H100.", "PBEsol single point, with a search for lower electronic states, in the DFT code, 3 runs (210 atoms): 31 to 43 s each on one H100.", "RPBE single point, with a search for lower electronic states, in the DFT code, 2 runs (210 atoms): 35 to 37 s each on one H100."]}